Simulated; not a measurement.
{"formula": "RuIrF6", "space_group": "R-3", "property": "surface energy and band edges", "of": {"face": "(1 0 -1 0)", "terminations": ["2 F (out of RuIrF6), with RuF4 (out of RuIrF6) at 1.42 Å and RuIrF6 at 2.85 Å beneath it as cut", "IrF2 (out of RuIrF6), with RuIrF4 (out of RuIrF6) at 1.43 Å and RuIrF6 at 2.86 Å beneath it as cut"]}, "method": {"name": "r²SCAN on a slab, with HSE06 for the band edges that are marked so", "program": "dft"}, "notes": ["The cut isn't flat, but goes round some atoms.", "The cut breaks 11.8 Ir–F (2.01 Å) bonds per nm², for the two new faces together.", "The slab's two sides differ, so its energy and stress are their means, and any pair of numbers is in the order of the terminations.", "The slab is bare and stoichiometric. A learned potential (PET-OMat) chose its cut and starting positions, from which r²SCAN relaxed it, with its middle held.", "The values leave out spin–orbit coupling.", "The remaining notes are on the crystal's structure and ground state.", "The magnetic orders were compared without spin–orbit coupling, which is strong on Ru, and can change which is lowest.", "r²SCAN can choose the wrong magnetic order, or give one to a crystal that really has none."], "caution": "Some of these results are doubtful; see the notes after them.", "values": {"mean_surface_energy_J_per_m2": null, "ionisation_energy_eV": null, "electron_affinity_eV": null}, "structure": {"cell": {"a": 4.968, "c": 13.674}, "sites": [["Ru", "3a", 0, 0, 0], ["Ir", "3b", 0, 0, 0.5], ["F", "18f", 0.0036, 0.3388, 0.7511]], "relaxed_in": "r²SCAN", "starting_structure": "a calculated one from the Alexandria database", "slab": {"atoms": 96, "thickness_A": 17.2, "surface_cell": {"a": 4.97, "b": 13.67, "gamma": 90.0}}}, "ground_state": {"method": "r²SCAN", "program": "dft", "energy_above_hull_meV_per_atom": 20, "magnetic_order": "ferromagnetic", "kind_of_order_is_decided_in_this_method": false}, "notes_on_the_results": {"notes": ["The slab, or the cell that it's set against, may not have kept the crystal's state of spins and orbitals, since the slab has under a quarter of that cell's gap. So its figures are unreliable, and none is given as a value.", "The remaining notes are on the crystal's structure and ground state.", "The magnetic order is undecided, since the lowest states are too close to rank with confidence.", "Without a U, the gap in r²SCAN of a compound with moments on an open d shell can be several times too narrow."], "on_the_method": {"known_error": "None applies, since it gives no value."}}, "run_times": {"this_property": ["The learned potential PET-OMat, first guess at the structure, which DFT may not use (8 atoms): 14 s on 4 vCPUs (AMD EPYC).", "The learned potential PET-OMat, screening and relaxations of candidate slabs, 3 runs (at most 96 atoms): from 49 s (1 face) to 5.7 min (14 faces) on 16 vCPUs (Intel Xeon), summing to 7.7 min.", "r²SCAN relaxation in a fixed cell, 11 runs (spin-polarised, cell with vacuum): from 49 s (24 atoms, 25 k-points, 6 steps) to 26 min (96 atoms, 24 k-points, 13 steps) on 16 vCPUs (AMD EPYC), summing to 64 min.", "r²SCAN single point, 18 runs (spin-polarised): from 20 s (16 atoms, 192 k-points) to 21 min (96 atoms, 44 k-points, cell with vacuum) on 16 vCPUs (AMD EPYC), summing to 91 min.", "r²SCAN single point (8 atoms, 432 k-points, spin-polarised): 35 s on 4 vCPUs (AMD EPYC).", "r²SCAN single point with band energies, 3 runs (spin-polarised, cell with vacuum): from 3.6 min (80 atoms, 24 k-points, bands at 29 k-points) to 13 min (80 atoms, 66 k-points, bands at 22 k-points) on 16 vCPUs (AMD EPYC), summing to 22 min.", "r²SCAN single point with band energies, 2 runs (8 atoms, bands at 1 k-point, spin-polarised): 7 s (81 k-points) and 9 s (6×6×6 k-mesh) on 4 vCPUs (AMD EPYC).", "HSE06 single point with band energies (8 atoms, 81 k-points, bands at 4 k-points, spin-polarised): 26 s on 16 vCPUs (AMD EPYC).", "HSE06 single point, 3 runs (spin-polarised, cell with vacuum): from 4.1 min (24 atoms, 20 k-points) to 11 min (48 atoms, 12 k-points) on 16 vCPUs (AMD EPYC), summing to 23 min.", "HSE06 single point (64 atoms, 10 k-points, spin-polarised, cell with vacuum): 19 min on 32 vCPUs (AMD EPYC).", "Together these used 65 vCPU-hours.", "These runs were for 4 cuts of its faces together."]}}